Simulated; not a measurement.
{"formula": "SrBi2Nb2O9", "space_group": "Cmc2_1", "property": "the band gap as a Kohn–Sham gap plus an explicit derivative discontinuity", "method": {"name": "the GLLB-SC potential, starting from the crystal as relaxed in r²SCAN", "program": "GPAW 26.7.0", "run_in": "GLLB-SC", "in_general": "Kuisma and colleagues' potential (2010) models exact exchange, and jumps when an electron is added. It runs self-consistently on the ground state's structure, in any antiferromagnetic order, without spin–orbit coupling. Against measured gaps (Tran and Blaha's list, 2017), at measured cells, ours err by 0.35 eV without bias for 29 common s–p semiconductors. They average 0.8 eV too high for 19 wide-gap insulators, and 0.9 too low for four copper(I) compounds. GPAW gives the levels and the discontinuity, and our own scripts find the band edges. Any check in JDFTx uses pseudopotentials from an atomic solver of our own, since it can't read GPAW's files."}, "values": {"band_gap_in_GLLB-SC_in_eV": 4.05, "excess_of_the_least_direct_gap_over_the_band_gap_in_GLLB-SC_in_eV": 0}, "structure": {"cell": {"a": 24.981, "b": 5.573, "c": 5.591}, "sites": [["Sr", "4a", 0, 0.25, 0], ["Bi", "8b", 0.1998, 0.2188, 0.078], ["Nb", "8b", 0.0835, 0.2504, 0.4966], ["O", "4a", 0, 0.297, 0.4636], ["O", "8b", 0.0675, 0.0188, 0.7378], ["O", "8b", 0.0847, 0.4754, 0.1987], ["O", "8b", 0.1567, 0.1833, 0.4613], ["O", "8b", 0.2501, 0.479, 0.2829]], "relaxed_in": "r²SCAN", "starting_structure": "a calculated one from the Materials Project"}, "notes_on_the_results": {"notes": ["Band gap in GLLB-SC, by GPAW, on the structure that r²SCAN gave: 4.05 eV, direct, at Γ.", "The Kohn–Sham levels lie 3.14 eV apart, and the derivative discontinuity raises the empty ones by 0.91 eV.", "Band gap in r²SCAN itself, by our DFT code in the ground state: 2.82 eV, direct, at the zone-boundary point k = (1, 0, 0). Here k is in the reciprocal axes of the conventional cell."]}, "run_times": {"this_calculation": ["GPAW, GLLB-SC ground state and band-edge search (28 atoms, 36 k-points): 28 min on 16 vCPUs (Intel Xeon)."]}}